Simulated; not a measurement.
{"formula": "SiBiP", "space_group": "Pc", "property": "orbital make-up of the electronic states", "method": {"name": "r²SCAN+rVV10, with Löwdin's projections of the states", "program": "our DFT code", "known_error": "In our tests on 61 crystals, our DFT code and VASP agreed within 0.05 eV on a centre and 1 point on a share nine times in ten, but another choice of orbitals often changes a share by 10 to 60% of itself, and typically moves a centre by 0.1 eV, or by 0.3 for an early metal's d and 0.7 for a metal's p."}, "notes": ["Our DFT code projects the states on free atoms' orbitals, made orthogonal by Löwdin's method, and our own script averages over energy, so counts and shares are approximate.", "A shell's centre is the mean energy of the middle 80% of its filled states, over all its element's atoms, and its marks are the means around their 10% and 90% points. Its count includes its share of the bonds, so a formally empty shell has one too.", "Energies are from the Fermi level, and states are counted down to −17 eV. A shell may have gaps between its marks, so its centre is a mean and needn't be a level. Weight in a distant band can pull a mark far out, and the centre too.", "Densities of states are of both spins, and are converged to about 5%, except beside narrow peaks and in dips. Those at the Fermi level are averaged over about 0.1 eV, so beside a steep edge they take in its tail.", "The rest of the states lies in shells that aren't named, such as most elements' outer s, or in no orbital, as between the atoms.", "These states are calculated without spin–orbit coupling, which would split Bi 6p."], "structure": {"cell": {"a": 7.135, "b": 3.454, "c": 6.045, "beta": 89.67}, "sites": [["Si", "2a", 0, 0.2374, 0], ["Bi", "2a", 0.3803, 0.1828, -0.0052], ["P", "2a", 0.8552, 0.2615, 0.6688]], "relaxed_in": "r²SCAN+rVV10", "starting_structure": "a calculated one from the Alexandria database"}, "values": {"filled_shells": {"Si 3p": {"electrons_per_atom": 2.5, "centre_eV": null, "lower_mark_eV": null, "upper_mark_eV": -1.9}, "Bi 6s": {"electrons_per_atom": 1.9, "centre_eV": -10.84, "lower_mark_eV": -12.5, "upper_mark_eV": -5.8}, "Bi 6p": {"electrons_per_atom": 3.0, "centre_eV": -2.72, "lower_mark_eV": -6.7, "upper_mark_eV": -0.8}, "P 3p": {"electrons_per_atom": 3.6, "centre_eV": -3.83, "lower_mark_eV": -8.3, "upper_mark_eV": -1.4}}, "states_at_the_fermi_level_per_eV_per_atom": 0.14, "mean_states_per_eV_per_atom_in_ranges_from_the_fermi_level": {"−1.5 to 0 eV": 0.3, "−0.3 to 0 eV": 0.14, "0 to 0.3 eV": 0.14, "0 to 1.5 eV": 0.2}, "shares_at_the_fermi_level_percent": {"Bi 6p": 81, "Bi 6s": 6, "P 3p": 6, "Si 3p": 3, "the rest": 4}, "states_at_the_fermi_level_per_eV_per_atom_of_its_element": {"Si 3p": 0.011, "Bi 6s": 0.025, "Bi 6p": 0.33, "P 3p": 0.023}}, "ground_state": {"method": "r²SCAN+rVV10", "program": "our DFT code", "energy_above_hull_meV_per_atom": 38, "magnetic_order": "none"}, "notes_on_the_results": {"notes": ["Part of Si 3p lies far down, among the s bands, which pull its lower mark down to −12.0 eV, and can pull its centre too, which comes out at −5.19 eV, so neither is given as a value.", "Within 1.5 eV of the Fermi level the density of states, per eV and atom and averaged over about 0.1 eV, is highest (0.72) at the lower end of that range. Within 1.5 eV of the Fermi level it is lowest (0.13) at +0.40 eV."]}, "run_times": {"this_property": ["Our DFT code, r²SCAN+rVV10 single point with density of states (6 atoms, 300 k-points, 1,881-point k-mesh for the density of states): 18 s on 16 vCPUs (AMD EPYC)."]}}